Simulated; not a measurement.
{"formula": "Ba2AgAuP2", "space_group": "P-6m2", "property": "optical response and colour of a metal", "method": {"name": "r²SCAN+rVV10", "program": "dft", "known_error": "In our tests on 21 metals, its reflectance near 633 nm missed the measured one by 4 percentage points in the median, but by 19 to 28 in copper, TiN and AuAl₂, and in an earlier test by 38 in VN."}, "notes": ["The spectrum is that of independent particles, without local fields or spin–orbit coupling. The free electrons' damping isn't calculated, but taken as 0.1 eV. The transitions between bands are smeared by 0.1 eV, and their lifetimes, which would smooth peaks and dips, are left out.", "A reflectance is a flat surface's at normal incidence, and the colour is that of its mirror reflection in daylight. They and ε are means over polarisations. The film is free-standing and has that mean ε, and the sunlight is AM1.5G. The sphere is far smaller than the wavelength, and a value for a range is a mean over photon energy."], "caution": "Some of these results are doubtful; see the notes after them.", "values": {"unscreened_plasma_energy_of_free_electrons_eV": null, "polarisation_of_plasmon_and_onset": "none, as they are those of the mean ε", "lowest_plasmon_eV": null, "interband_onset_eV": null, "reflectance_percent": {"450 nm": 39, "550 nm": 46, "633 nm": 40, "650 nm": 39}, "permittivity_at_633_nm": {"ε1": 15, "ε2": 8.9}, "interband_ε2": {"0.5 eV": 7.1, "0.75 eV": 4.5, "1 eV": 3.5, "1.25 eV": 3.3, "1.5 eV": 4.8, "2 eV": 9.5, "3 eV": 9.8, "5 eV": 7.0}, "colour_CIELAB": {"L*": 72, "a*": -7, "b*": 5, "C*": 9}, "sunlight_absorbed_by_an_opaque_piece_percent": 63, "daylight_through_a_10_nm_film_percent": 28, "width_of_hyperbolic_range_eV": 0.0, "absorption_of_a_small_sphere_in_water_um2_per_um3": {"400 to 700 nm": 12, "700 to 1350 nm": 1.7}, "mean_interband_ε2_from_800_to_2500_nm": 4.2}, "structure": {"cell": {"a": 4.445, "c": 8.951}, "sites": [["Ba", "2g", 0, 0, 0.2501], ["Ag", "1c", "1/3", "2/3", 0], ["Au", "1f", "2/3", "1/3", 0.5], ["P", "1d", "1/3", "2/3", 0.5], ["P", "1e", "2/3", "1/3", 0]], "relaxed_in": "r²SCAN+rVV10", "starting_structure": "a calculated one from the Open Quantum Materials Database"}, "ground_state": {"method": "r²SCAN+rVV10", "program": "dft", "energy_above_hull_meV_per_atom": 1, "magnetic_order": "none"}, "notes_on_the_results": {"notes": ["In this method it is a semimetal, whose few free carriers depend on how the Fermi level is smeared. Their plasma energy comes out about 0.6 eV (0.7 across c and 0.2 along c), which is too rough to count as a value, and the plasmon gets none either.", "Up to 8 eV, the mean ε₂ of the transitions between bands has local peaks of 18 at 2.3 eV and 9.5 at 4.1 eV. It is already over 1 at 0.3 eV, the lowest energy that is looked at, so no onset is given.", "At 633 nm, depending on the polarisation, it reflects 43% across c and 34% along c, a contrast of 9 points.", "The absorption of a small sphere of it in water has no strong, clear peak between 0.5 and 5 eV, but rises to 51 μm² per μm³ by 5 eV. The sphere's plasmon needs ε₁ near −3.5 and a small ε₂.", "From 5.33 eV to 7.38 eV, ε₁ is negative for one polarisation and positive for another, and that is the widest of several such stretches. But to count as hyperbolic it has to be larger in size than ε₂ in both, and no such range is 0.05 eV wide. Within that stretch it comes nearest at 6.40 eV, where ε is −0.54 + 4.5i across c and 0.56 + 4.7i along c."]}, "run_times": {"this_property": ["r²SCAN+rVV10 single point with independent-particle optics (6 atoms, 500 k-points, 88 bands, k·p interpolation between the k-points): 59 s on 4 vCPUs (AMD EPYC)."]}}